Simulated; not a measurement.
{"formula": "Ca2MgRuO6", "space_group": "P2_1/c", "property": "magnetic ground state among collinear orders", "method": {"name": "r²SCAN", "program": "dft", "known_error": "On oxides and halides that come out as metals without a U in our tests, it told rightly whether a magnet has a net moment or is an antiferromagnet in 25 of 44, and gave moments to 32 of 38 that have no magnetic order. Its competing phases and elements may have used one too. Put on one zero, their energies agreed within 0.13 meV per atom in nine of ten, but about one magnetic run in fifty ended in another state."}, "notes": ["The moments are spins alone, and a site's is that within a sphere whose radius is about 0.4 of its atom's shortest bond. That holds only a third to three quarters of a 4d or 5d ion's spin.", "A label such as O1 counts that element's sites, in the structure's order.", "The polarisation is averaged over about 0.1 eV.", "Without a U, r²SCAN can turn an insulating oxide or halide with moments into a metal.", "r²SCAN can give a metal moments that are too large, or that the real one lacks, and can choose the wrong order."], "caution": "Some of these results are doubtful; see the notes after them.", "values": {"magnetic_order": "ferromagnetic", "kind_of_order_is_decided_in_this_method": true, "net_moment_μB_per_formula_unit": 2.0, "magnetisation_T": 0.21, "site_moments_μB": {"Ru": 1.09, "O1": 0.07, "O2": 0.08, "O3": 0.06}, "spin_polarisation_at_fermi_level_percent": 100, "whole_band_gap_of_the_insulating_spin_eV": 1.49, "list_of_orders": [{"order": "parallel spins", "energy_meV_per_magnetic_atom": 0}, {"order": "spins opposed in half of the Ru–Ru pairs at 5.37 Å, 1/4 at 5.43 Å and none at 5.53 Å", "energy_meV_per_magnetic_atom": 10.0}, {"order": "spins opposed in all of the Ru–Ru pairs at 5.37 Å, half at 5.43 Å and none at 5.53 Å", "energy_meV_per_magnetic_atom": 16.7}, {"order": "spins opposed in none of the Ru–Ru pairs at 5.37 Å, half at 5.43 Å and none at 5.53 Å", "energy_meV_per_magnetic_atom": 19.9}]}, "structure": {"cell": {"a": 5.368, "b": 5.527, "c": 9.341, "beta": 125.1}, "sites": [["Ca", "4e", 0.2609, 0.0545, 0.7483], ["Mg", "2a", 0, 0, 0], ["Ru", "2d", 0.5, 0, 0.5], ["O", "4e", 0.1716, 0.0244, 0.2586], ["O", "4e", 0.2563, 0.6962, 0.0446], ["O", "4e", 0.3559, 0.2148, 0.0472]], "relaxed_in": "r²SCAN", "starting_structure": "a calculated one from the Alexandria database"}, "ground_state": {"method": "r²SCAN", "program": "dft", "energy_above_hull_meV_per_atom": 0}, "notes_on_the_results": {"notes": ["By their coarse meshes of k-points, the list's energies can be several meV off.", "This is the lowest state found from ten collinear starts. The list's distances and energies, per Ru, are from rougher runs with fewer k-points, on the structure relaxed from parallel spins. With the two compared states relaxed and with the full k-points, the best other state of short period lies 16.6 meV per Ru higher. An order that turns over less often, as with two layers up and two down, lies closer to parallel spins, at +9.7 meV per Ru with the full k-points, but isn't counted as the best other state. The list leaves out further states, from +27 up.", "It is a half-metal, with its gap in the minority spin.", "The ground state leaves out spin–orbit coupling, which is strong on Ru, and can change or remove the moments, and with them the order and any gap."]}}